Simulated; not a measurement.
{"series": "Ions by the loss of X from Ga(OEt)X, in the gas", "what_changes": "the ligand X", "about": "These values are gathered from the members' own records, and the series may have further members that aren't given here. A pair of members is compared in the methods that have both. The methods disagree on it if two put it in opposite orders, each by more than any stated margin, and it's otherwise too close to tell if one is within that margin. Signs are counted likewise. A percentage is null where the mean size is within the margin. Agreement between methods doesn't show that they're right.", "quantities": [{"quantity": "the threshold at 0 K of dissociative attachment, with the electron on what is lost, in eV", "methods_and_checks": ["A threshold is the least energy that an electron has to bring for the parts at rest, with no barrier or resonance calculated, and a negative one means that the step gives out energy. Single points in PySCF, in a triple-zeta basis with diffuse functions (quadruple zeta for CCSD(T)), on ωB97X-D3(BJ) structures, with a shared spin–orbit shift and, unless the value is vertical, zero-point energy. A member may never have been made. Each ion has the lowest form that any start reached. Other isomers weren't searched for, and may lie lower. Thresholds of attachment aren't checked against measurements."], "members": [{"member": "e⁻ + GaH(OEt) → Ga(OEt) + H⁻ (X = H)", "ωB97M-V": 0.24, "PBE0-D3(BJ)": 0.47, "r²SCAN-D4": 0.52, "B2GP-PLYP-D3(BJ)": 0.48, "CCSD(T)": 0.3}, {"member": "e⁻ + GaMe(OEt) → Ga(OEt) + CH3⁻ (X = Me)", "ωB97M-V": 0.8, "PBE0-D3(BJ)": 1.02, "r²SCAN-D4": 1.04, "B2GP-PLYP-D3(BJ)": 0.91, "CCSD(T)": 0.82}, {"member": "e⁻ + GaCl(OEt) → Ga(OEt) + Cl⁻ (X = Cl)", "ωB97M-V": -1.48, "PBE0-D3(BJ)": -1.28, "r²SCAN-D4": -1.19, "B2GP-PLYP-D3(BJ)": -1.37, "CCSD(T)": -1.43}, {"member": "e⁻ + Ga(OEt)2 → Ga(OEt) + OEt⁻ (X = OEt, ethoxo)", "ωB97M-V": -0.16, "PBE0-D3(BJ)": -0.02, "r²SCAN-D4": 0.06, "B2GP-PLYP-D3(BJ)": -0.03, "CCSD(T)": -0.08}], "agreement": {"margin": 0.05, "all methods": {"on_each_member's_sign": {"agree": 3, "disagree": 1}, "on_each_pair's_order": {"agree": 6, "disagree": 0}}, "PBE0-D3(BJ) against ωB97M-V": {"on_each_member's_sign": {"agree": 3, "disagree": 0, "too_close_to_tell": 1}, "on_each_pair's_order": {"agree": 6, "disagree": 0}, "mean_difference": 0.197, "mean_absolute_difference_as_percent_of_the_mean_size": 29.5, "mean_absolute_difference_in_changes_between_members_as_percent_of_their_mean_size": 4.0}, "r²SCAN-D4 against ωB97M-V": {"on_each_member's_sign": {"agree": 3, "disagree": 1}, "on_each_pair's_order": {"agree": 6, "disagree": 0}, "mean_difference": 0.258, "mean_absolute_difference_as_percent_of_the_mean_size": 38.4, "mean_absolute_difference_in_changes_between_members_as_percent_of_their_mean_size": 3.5}, "B2GP-PLYP-D3(BJ) against ωB97M-V": {"on_each_member's_sign": {"agree": 3, "disagree": 0, "too_close_to_tell": 1}, "on_each_pair's_order": {"agree": 6, "disagree": 0}, "mean_difference": 0.147, "mean_absolute_difference_as_percent_of_the_mean_size": 22.0, "mean_absolute_difference_in_changes_between_members_as_percent_of_their_mean_size": 5.7}, "CCSD(T) against ωB97M-V": {"on_each_member's_sign": {"agree": 4, "disagree": 0}, "on_each_pair's_order": {"agree": 6, "disagree": 0}, "mean_difference": 0.0525, "mean_absolute_difference_as_percent_of_the_mean_size": 7.8, "mean_absolute_difference_in_changes_between_members_as_percent_of_their_mean_size": 2.6}}}, {"quantity": "the threshold at 0 K of dissociative ionisation, in eV", "methods_and_checks": ["A threshold is the least energy that an electron has to bring for the parts at rest, with no barrier or resonance calculated, and a negative one means that the step gives out energy. Single points in PySCF, in a triple-zeta basis with diffuse functions (quadruple zeta for CCSD(T)), on ωB97X-D3(BJ) structures, with a shared spin–orbit shift and, unless the value is vertical, zero-point energy. A member may never have been made. Each ion has the lowest form that any start reached. Other isomers weren't searched for, and may lie lower. The check that follows covers only the members that are marked as within it. On 16 measured thresholds of dissociative ionisation (of halomethanes, three hydrides and three carbonyls), ωB97M-V is off by a mean of 0.25 eV (2.1%), which passes the limit of 3% that was set beforehand, as do its trends."], "members": [{"member": "e⁻ + GaH(OEt) → Ga(OEt)⁺ + H + 2 e⁻ (X = H)", "ωB97M-V": 9.79, "PBE0-D3(BJ)": 9.75, "r²SCAN-D4": 9.99, "B2GP-PLYP-D3(BJ)": 9.96, "CCSD(T)": 10.06}, {"member": "e⁻ + GaMe(OEt) → Ga(OEt)⁺ + CH3 + 2 e⁻ (X = Me)", "ωB97M-V": 9.64, "PBE0-D3(BJ)": 9.64, "r²SCAN-D4": 9.7, "B2GP-PLYP-D3(BJ)": 9.83, "CCSD(T)": 9.9}, {"member": "e⁻ + GaCl(OEt) → Ga(OEt)⁺ + Cl + 2 e⁻ (X = Cl)", "ωB97M-V": 10.89, "PBE0-D3(BJ)": 10.95, "r²SCAN-D4": 11.17, "B2GP-PLYP-D3(BJ)": 11.11, "CCSD(T)": 11.12}, {"member": "e⁻ + Ga(OEt)2 → Ga(OEt)⁺ + OEt + 2 e⁻ (X = OEt, ethoxo)", "note": "ωB97M-V is 0.43 eV from CCSD(T) for this value, so the main value is unsure. OEt keeps 1 imaginary mode, of up to 64i cm⁻¹, which pushing the atoms that way didn't remove.", "ωB97M-V": 10.18, "PBE0-D3(BJ)": 10.14, "r²SCAN-D4": 10.35, "B2GP-PLYP-D3(BJ)": 10.54, "CCSD(T)": 10.61}], "agreement": {"margin": 0.05, "all methods": {"on_each_member's_sign": {"agree": 4, "disagree": 0}, "on_each_pair's_order": {"agree": 6, "disagree": 0}}, "PBE0-D3(BJ) against ωB97M-V": {"on_each_member's_sign": {"agree": 4, "disagree": 0}, "on_each_pair's_order": {"agree": 6, "disagree": 0}, "mean_difference": -0.005, "mean_absolute_difference_as_percent_of_the_mean_size": 0.3, "mean_absolute_difference_in_changes_between_members_as_percent_of_their_mean_size": 8.2}, "r²SCAN-D4 against ωB97M-V": {"on_each_member's_sign": {"agree": 4, "disagree": 0}, "on_each_pair's_order": {"agree": 6, "disagree": 0}, "mean_difference": 0.177, "mean_absolute_difference_as_percent_of_the_mean_size": 1.8, "mean_absolute_difference_in_changes_between_members_as_percent_of_their_mean_size": 16.7}, "B2GP-PLYP-D3(BJ) against ωB97M-V": {"on_each_member's_sign": {"agree": 4, "disagree": 0}, "on_each_pair's_order": {"agree": 6, "disagree": 0}, "mean_difference": 0.235, "mean_absolute_difference_as_percent_of_the_mean_size": 2.3, "mean_absolute_difference_in_changes_between_members_as_percent_of_their_mean_size": 14.5}, "CCSD(T) against ωB97M-V": {"on_each_member's_sign": {"agree": 4, "disagree": 0}, "on_each_pair's_order": {"agree": 6, "disagree": 0}, "mean_difference": 0.297, "mean_absolute_difference_as_percent_of_the_mean_size": 2.9, "mean_absolute_difference_in_changes_between_members_as_percent_of_their_mean_size": 14.7}}}]}